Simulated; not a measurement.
{"formula": "Fe2BP3O12", "space_group": "P6_3/m", "property": "band gap and magnetic moments under pressure", "method": {"name": "r²SCAN+U (U = 2.5 eV on Fe), from cells of slightly less and more volume with the shape and atoms relaxed, at 0 K", "program": "dft", "known_error": "In our tests of r²SCAN on nine mostly stiff crystals without moments, the gap's dE/d ln V was on average 1.0 eV from the measured one and its dE/dP 7 meV per GPa, though a soft crystal's error per GPa can be many times that, and those tests say nothing of a magnet's slopes."}, "notes": ["The remaining notes are on the crystal's structure and ground state.", "In our tests on oxides, the gap in r²SCAN with a U missed measured ones by 0.5 eV on average, and was about as often too wide as too narrow.", "r²SCAN+U can choose the wrong magnetic order, or give one to a crystal that really has none."], "values": {"gap_slope_with_pressure_meV_per_GPa": 16.6, "gap_slope_with_log_volume_eV": -1.22, "least_direct_gap_slope_with_log_volume_eV": -1.27, "log_moment_slope_with_log_volume": 0.02, "hydrostatic_bulk_modulus_GPa": 73.1}, "structure": {"cell": {"a": 8.037, "c": 7.44}, "sites": [["Fe", "4f", "1/3", "2/3", 0.0485], ["B", "2a", 0, 0, 0.25], ["P", "6h", 0.3601, 0.0452, 0.25], ["O", "6h", 0.0577, 0.1903, 0.25], ["O", "6h", 0.1251, 0.5219, 0.25], ["O", "12i", 0.1629, 0.7298, 0.5798]], "relaxed_in": "r²SCAN+U (U = 2.5 eV on Fe)", "starting_structure": "a measured one from the Crystallography Open Database"}, "ground_state": {"method": "r²SCAN+U", "program": "dft", "energy_above_hull_meV_per_atom": 0, "band_gap_eV": 2.99, "magnetic_order": "antiferromagnetic"}, "notes_on_the_results": {"notes": ["With 2% less and more volume (steps of 0.02 in ln V), and the shape and atoms relaxed, in the same magnetic order, the pressure changes by +1.50 and −1.43 GPa, which is a bulk modulus of 73.1 GPa. Each 1% of volume changes a by 0.39% and c by 0.23%.", "The r²SCAN+U gap changes by +23 meV when squeezed and by −26 meV when stretched, so dE/d ln V is −1.22 eV and dE/dP is 16.6 meV per GPa.", "The least direct gap changes by +23 meV when squeezed and by −27 meV when stretched, so its dE/d ln V is −1.27 eV and its dE/dP is 17.3 meV per GPa.", "The integral of the spin density's size, which is 0.54 μB per atom, changes by −0.03% when squeezed and by +0.03% when stretched, so d ln m/d ln V is 0.02."]}, "run_times": {"this_property": ["r²SCAN+U relaxation in a fixed cell, 5 runs (36 atoms, 5×5×5 k-mesh, spin-polarised): from 27 s (2 steps) to 65 s (6 steps) on 16 vCPUs, summing to 4.5 min.", "r²SCAN+U single point with band energies, 3 runs (36 atoms, 5×5×5 k-mesh, bands at 17 k-points, spin-polarised): 21 to 25 s each on 16 vCPUs (AMD EPYC), summing to 68 s.", "Together these used 91 vCPU-minutes."]}}